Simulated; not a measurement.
{"formula": "La6PtAu5", "space_group": "Immm", "property": "plasma frequency and Fermi velocity", "method": {"name": "r²SCAN", "program": "The DFT code and BoltzTraP2 26.3.1", "known_error": "In our tests on 28 metals, its plasma frequencies missed the measured ones by 13% in the median and were mostly too high, most of all in the magnets Fe and FeSn, at 1.7 and 2.6 times the measured."}, "notes": ["BoltzTraP2 interpolated the bands from 14700 irreducible k-points. The sums over the Fermi surface are at 300 K, without spin–orbit coupling. The plasma frequency is Drude's, unscreened. All electrons are taken to have one mean free path λ, which isn't calculated. Correlations that make electrons heavier are left out."], "structure": {"cell": {"a": 5.275, "b": 7.521, "c": 15.961}, "sites": [["La", "4g", 0, 0.2398, 0], ["La", "8l", 0, 0.2562, 0.3389], ["Pt", "2b", 0, 0.5, 0.5], ["Au", "2c", 0.5, 0.5, 0], ["Au", "4i", 0, 0, 0.1809], ["Au", "4j", 0.5, 0, 0.3339]], "relaxed_in": "r²SCAN", "starting_structure": "a calculated one from the Alexandria database"}, "values": {"plasma_frequency_eV": 4.31, "rms_fermi_velocity_1e5_m_per_s": 4.92, "resistivity_times_mean_free_path_1e-16_ohm_m2": 14.1, "lowest_plasma_frequency_eV": 3.98, "highest_plasma_frequency_eV": 4.52, "resistivity_times_mean_free_path_along_best_axis_1e-16_ohm_m2": 13.3, "resistivity_times_mean_free_path_along_worst_axis_1e-16_ohm_m2": 15.9}, "ground_state": {"method": "r²SCAN", "program": "dft", "energy_above_hull_meV_per_atom": 75, "magnetic_order": "none"}, "notes_on_the_results": {"notes": ["The plasma frequency is 4.52 eV along b, 4.42 along a and 3.98 along c, with a root mean square of 4.31. On their own k-mesh, these sums have 0.78 states per eV and atom at the Fermi level.", "The resistivity times λ is 13.3 × 10⁻¹⁶ Ω m² along a, 13.4 along b and 15.9 along c, with a harmonic mean of 14.1."]}, "run_times": {"this_property": ["r²SCAN single point with band energies, 37 runs (12 atoms, 144 k-points): from 18 s (bands at 50 k-points) to 2.5 min (bands at 865 k-points) on 16 vCPUs, summing to 42 min.", "BoltzTraP2, band interpolation and Boltzmann transport, 5 runs (12 atoms, 10 bands): from 3 s (50 irreducible k-points) to 25 s (2,002 irreducible k-points) on 4 vCPUs (AMD EPYC), summing to 44 s.", "BoltzTraP2, band interpolation and Boltzmann transport, 2 runs (12 atoms, 10 bands): 4.0 min (5,503 irreducible k-points) and 13 min (14,700 irreducible k-points) on 32 vCPUs (AMD EPYC).", "Together these used 20 vCPU-hours."]}}